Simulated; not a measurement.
{"formula": "HfSnS4", "space_group": "P2/m", "property": "electronic permittivity and Born charges", "method": {"name": "HSE06 perturbation theory, with the ions held, on the structure from r²SCAN+rVV10", "program": "dft", "known_error": "In our tests of HSE06 on 19 crystals without moments, the electronic permittivity was typically 2% from the measured one, and at worst 35% too low."}, "notes": ["The indices and the reflectance, at normal incidence, hold well below the gap and above the vibrations, and the polarisability is by Clausius and Mossotti's relation. A single permittivity is a mean over directions, and the single index and the reflectance follow from the mean electronic permittivity. The principal indices are listed lowest first, and the birefringence is their spread.", "Tensors have x along a and y in the plane of a and b, and a Born tensor is that of the atom at its site's listed position, with a row for each direction of the field. An element's sites are numbered in the structure's order.", "The structure's stability wasn't tested in HSE06.", "The values leave out spin–orbit coupling."], "caution": "Some of these results are doubtful; see the notes after them.", "structure": {"cell": {"a": 6.377, "b": 3.636, "c": 5.933, "beta": 91.24}, "sites": [["Hf", "1a", 0, 0, 0], ["Sn", "1e", 0.5, 0.5, 0], ["S", "2m", 0.3311, 0, 0.7555], ["S", "2n", 0.1645, 0.5, 0.2454]], "relaxed_in": "r²SCAN+rVV10", "starting_structure": "a calculated one from the Alexandria database"}, "values": {"electronic_permittivity": 6.89, "refractive_index": 2.62, "principal_refractive_indices": [2.146, 2.831, 2.836], "birefringence": 0.69, "reflectance_below_the_gap": 0.201, "electronic_polarisability_Å3_per_formula_unit": 21.8, "electronic_permittivity_tensor": [[8.01, 0, 0.15], [0, 8.04, 0], [0.15, 0, 4.61]], "born_charges_e": [{"site": "Hf", "mean": 4.98, "tensor": [[6.14, 0, -0.03], [0, 6.84, 0], [0.16, 0, 1.96]]}, {"site": "Sn", "mean": 4.02, "tensor": [[5.59, 0, -0.39], [0, 4.84, 0], [-0.09, 0, 1.65]]}, {"site": "S1", "mean": -2.03, "tensor": [[-2.94, 0, 0.32], [0, -2.42, 0], [0.06, 0, -0.72]]}, {"site": "S2", "mean": -2.47, "tensor": [[-2.92, 0, -0.12], [0, -3.42, 0], [-0.1, 0, -1.08]]}]}, "ground_state": {"method": "r²SCAN+rVV10", "program": "dft", "energy_above_hull_meV_per_atom": 60, "magnetic_order": "none"}, "notes_on_the_results": {"notes": ["Light that passes straight through the layers has indices of 2.829 and 2.836, which differ by 0.007.", "Where the gap without exact exchange is narrow or closed, as it is here, HSE06's electronic permittivity can be far off.", "The remaining notes are on the crystal's structure and ground state.", "In r²SCAN+rVV10, a gap as narrow as this crystal's is often half the real one, or less."]}, "run_times": {"this_property": ["HSE06 single point (6 atoms, 60 k-points): 22 s on 16 vCPUs (Intel Xeon).", "HSE06 DFPT permittivity and Born charges with their ground state (6 atoms, 60 k-points, 576-point k-mesh for the field's response in a reduced basis, 1,280-point k-mesh for the sum of the electric susceptibility, 16-point k-mesh for the exact exchange in that response): 12 min on 32 vCPUs (Intel Xeon).", "Together these used 6.7 vCPU-hours."]}}